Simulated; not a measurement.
{"formula": "C10H10O6", "space_group": "P-1", "property": "relaxed structure and formation energy", "method": {"name": "r²SCAN+rVV10", "program": "dft", "known_error": "On molecular and organic crystals with hydrogen in our tests, none with a Hubbard U, it put 14 formation energies 0.1 eV per atom below their measured enthalpies, and made volumes 5% too small, on average. Its competing phases and elements may have used any of our builds. Put on one zero, their energies agreed within 0.13 meV per atom in nine of ten, but about one magnetic run in fifty ended in another state."}, "notes": ["The hull is built from a list of measured and predicted phases of these elements, in the same method. Most of those were relaxed by a learned potential and then loosely by DFT, which in a few left the potential's cell as it was.", "The formation energy leaves out zero-point energy, which matters with so much hydrogen.", "The cohesive energy is relative to free atoms, and not to free molecules.", "An organic compound can lie far above the hull and still keep, since its bonds change only over high barriers.", "A label such as C1 counts that element's sites, in the structure's order.", "The formation energy is relative to graphite, H₂ molecules and O₂ molecules.", "Our list of phases has no other structure of this formula, so none was compared.", "In a crystal of molecules, the gap in r²SCAN+rVV10 was typically 35 to 45% narrower than by G₀W₀ in our tests."], "values": {"formation_energy_eV_per_atom": -0.483, "energy_above_hull_meV_per_atom": 212, "cohesive_energy_eV_per_atom": 5.0, "band_gap_eV": 3.55, "gap_is_direct": false, "least_direct_gap_eV": 3.58, "density_g_per_cm3": 1.68, "volume_Å3_per_atom": 8.6, "magnetic_order": "none", "dimensions_of_bonding": 0, "is_polar": false, "nearest_neighbours_Å": {"H–O": 1.02, "C–H": 1.08, "C–O": 1.23}, "neighbours": {"C1": "1 O at 1.37 Å and 2 C at 1.39 and 1.40 Å", "C2": "2 O at 1.23 and 1.31 Å (125° apart) and 1 C at 1.50 Å", "C3": "2 H at 1.10 Å (107° apart), 1 O at 1.41 Å and 1 C at 1.50 Å (O–C–C 110°)", "C4 and C5": "1 H at 1.08 Å and 2 C at 1.39 to 1.40 Å (C–C–C 120°)", "H1": "1 O at 1.02 Å, facing 1 O at 1.57 Å (O–H···O 174°)", "H2, H3, H4 and H5": "1 C at 1.08 to 1.10 Å", "O1": "2 C at 1.37 and 1.41 Å (115° apart)", "O2": "1 C at 1.23 Å", "O3": "1 H at 1.02 Å and 1 C at 1.31 Å"}, "lowest_mixture_of_other_formulas": [{"formula": "H2O", "space_group": "R-3", "share_of_atoms": 0.577, "formation_energy_eV_per_atom": -1.067, "structure_is_from": "the Materials Project"}, {"formula": "C", "share_of_atoms": 0.365}, {"formula": "CO2", "space_group": "Pa-3", "share_of_atoms": 0.058, "formation_energy_eV_per_atom": -1.384, "structure_is_from": "the Materials Project"}], "energy_above_that_mixture_meV_per_atom": 212}, "measured": ["Measured at an unlisted temperature: a = 6.425 Å, b = 6.913 Å, c = 6.967 Å, α = 105.23°, β = 116.29° and γ = 104.62° (Zeitschrift für Kristallographie - New Crystal Structures 225, 719, 2010; COD 8102847). The relaxed volume is 7.7% smaller. In the measured cell, the relaxed fractional coordinates put every atom but H within 0.07 Å of its measured place, and every H within 0.23 Å. A measured place of H is often rough, above all where it was found with X-rays, which hardly see H and put it too near the atom that it is bonded to.", "Measured: volume 9.31 Å³/atom (296 K, diffraction)."], "structure": {"cell": {"a": 6.318, "b": 6.768, "c": 6.662, "alpha": 103.05, "beta": 115.58, "gamma": 107.34}, "sites": [["C", "2i", 0.0269, 0.2081, 0.1295], ["C", "2i", 0.0692, 0.2988, 0.6593], ["C", "2i", 0.1485, 0.5377, 0.8145], ["C", "2i", 0.2169, 0.9558, 0.0752], ["C", "2i", 0.2429, 0.1628, 0.2045], ["H", "2i", 0.2176, 0.0919, 0.6262], ["H", "2i", 0.2329, 0.5557, 1.0039], ["H", "2i", 0.304, 0.6539, 0.8054], ["H", "2i", 0.3882, 0.9259, 0.139], ["H", "2i", 0.4318, 0.2889, 0.3655], ["O", "2i", 0.0718, 0.4183, 0.2665], ["O", "2i", 0.158, 0.8396, 0.5015], ["O", "2i", 0.2728, 0.2574, 0.7211]], "relaxed_in": "r²SCAN+rVV10", "before_relaxation": {"source": "a measured one from the Crystallography Open Database", "space_group": "P-1", "cell": {"a": 6.425, "b": 6.913, "c": 6.967, "alpha": 105.23, "beta": 116.29, "gamma": 104.62}, "sites": [["C", "2i", 0.0226, 0.2057, 0.1243], ["C", "2i", 0.0723, 0.2996, 0.6646], ["C", "2i", 0.1515, 0.5363, 0.8173], ["C", "2i", 0.2132, 0.9548, 0.0749], ["C", "2i", 0.2342, 0.16, 0.1981], ["H", "2i", 0.2138, 0.1174, 0.6389], ["H", "2i", 0.2272, 0.5605, 0.9817], ["H", "2i", 0.2792, 0.6342, 0.8061], ["H", "2i", 0.3567, 0.9248, 0.1257], ["H", "2i", 0.3922, 0.2673, 0.3312], ["O", "2i", 0.0646, 0.4154, 0.2579], ["O", "2i", 0.1522, 0.8296, 0.4932], ["O", "2i", 0.2653, 0.2494, 0.7199]]}}, "notes_on_the_results": {"notes": ["DFT reaches this structure both by itself and after a learned potential has taken the relaxation's first steps. No distortion of lower symmetry was looked for, except any that an order of spins or orbitals brings, so the crystal may be unstable against one.", "Its volume ends 8% smaller than in the measured structure from which it began. The calculation leaves out thermal and zero-point expansion.", "The strongest bonds, judged by their lengths, form separate C₁₀H₁₀O₆ groups, and the shortest contact between those is H–O at 1.57 Å. Between atoms other than H it is O–O at 2.58 Å.", "No moments survive from a start with parallel spins.", "The band gap is indirect, from Γ to the zone-boundary point k = (0, 0, 0.5). The least direct gap lies at Γ. Here k is in the reciprocal axes of the conventional cell."]}, "run_times": {"relaxation_and_ground_state": ["The learned potential PET-MAD, first guess at the structure, which DFT may not use (26 atoms): 15 s on 4 vCPUs (Intel Xeon).", "r²SCAN+rVV10 single point, 2 runs (26 atoms, 48 k-points, spin-polarised): 6 to 8 s each on 16 vCPUs (AMD EPYC).", "r²SCAN+rVV10 relaxation, 5 runs (26 atoms): from 5 s (4×4×4 k-mesh, 2 steps) to 24 s (48 k-points, 18 steps) on 16 vCPUs, summing to 57 s.", "r²SCAN+rVV10 single point with band energies, 2 runs (26 atoms, 4×4×4 k-mesh): 4 s (bands at 37 k-points) and 12 s (bands at 160 k-points) on 16 vCPUs.", "Together these used 24 vCPU-minutes."]}}